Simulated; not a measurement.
{"material": "amorphous SiO₂/largely crystalline HfO₂ with an oxide layer of 75% Al and 25% La", "family": "dipole layers between amorphous silica and largely crystalline hafnia", "design": {"dopant": "Al", "codopant": "La", "share": 25}, "added_cations_1e14_per_cm2": {"Al": 5.44, "La": 1.81}, "method": "Learned potentials made this structure. NEP89 quenched the two films, and PET-MAD relaxed them, and then, with every mass set to 25 u, melted the middle of the stack at 5000 K, held it at 3200 K for 4.5 ps, cooled it to 1400 K in 9 ps and then to 100 K, and relaxed it. r²SCAN at 500 eV (PAW, Γ point, dipole correction) then relaxed it for up to 12 steps, towards 0.12 eV/Å. Atoms tagged 0 stayed where the potentials put them, and those tagged 2 moved as one body. The undoped stacks' and crystalline oxides' values were calculated beforehand in the DFT code, with the same PAW files. A threshold shift is the vacuum step of a blank, which is the same stack with a layer of HfO₂, less this stack's.", "check_against_measurements": "This method missed its check: for six elements, differences between mean shifts were 0.32 V off, where 0.25 was allowed and predicting no change gives 0.44. That supports a large change's direction, and not its size. The other quantities are unchecked. Measured with Al alone, in other stacks: +40 mV for each 10¹⁴/cm² (Suarez-Segovia et al., IEEE Electron Device Letters), and +0.12 V for 0.56 nm of its oxide (Zheng et al., IEEE Transactions on Electron Devices, 2022).", "limits": "There is no silicon channel, gate metal or fixed charge, and the layer was put at the interface by hand. The potentials have no explicit long-range electrostatics. PET-MAD's energies favour large dipoles more than r²SCAN's do, so it probably exaggerates differences between layers. The slab's free faces can set its gap. The melt's height is fixed by an assumed volume for each oxide, which the added thickness mostly repeats.", "note": "This is one small glass. Its step scatters from glass to glass by 0.6 to 1.2 V, depending on the layer, so only the mean of many is a prediction. A state's shares are as the DFT code divides it among the atoms, and another division would give other shares.", "zero_of_the_shifts": "The blank only adds HfO₂ to HfO₂, which should shift nothing, yet its vacuum step lies 0.26 ± 0.05 V from that of the stack with no layer, for an unknown cause. So the zero of these shifts is unsure by about that much, and those from the blank were mostly more negative than the measured ones. This layer's mean shift is negative from the blank and positive from the stack with no layer, so the calculation doesn't show which way it moves a threshold.", "threshold_shift_of_all_cells_V": {"mean": -0.22, "standard_error": 0.081, "cells": 126, "mean_from_the_stack_with_no_layer": 0.052}, "r2SCAN": {"vacuum_step_hafnia_less_silica_eV": -0.191, "slab_gap_eV": 4.174, "highest_filled_state_shares": {"O": 0.96, "Si": 0.0, "Hf": 0.04, "La": 0.0, "Al": 0.0}, "lowest_empty_state_shares": {"O": 0.6, "Si": 0.1, "Hf": 0.24, "La": 0.03, "Al": 0.03}, "threshold_shift_V": -1.302, "largest_force_left_eV_per_angstrom": 0.117, "dopants": {"Al": {"effective_coordination_number": 4.21, "oxygen_bond_angstrom": 1.792, "share_of_its_oxygens_on_Si": 0.15, "share_of_its_oxygens_on_Hf": 0.7}, "La": {"effective_coordination_number": 4.94, "oxygen_bond_angstrom": 2.423, "share_of_its_oxygens_on_Si": 0.3, "share_of_its_oxygens_on_Hf": 0.6}}, "Si_O_Si_bridges": 45, "oxygens_on_one_Si": 6, "O_O_bonds": 0}, "HSE06_on_that_structure": {"vacuum_step_hafnia_less_silica_eV": -0.24, "slab_gap_eV": 5.186}, "structure_from_the_learned_potentials": {"cell_angstrom": [10.5, 10.5, 29.0], "elements": "O Si Si O O Si Si O O Si O O Si O O O O O Si O O O O O O O O O Si O O Si O O O Si Si O O O Si O O O Si O O Si O O Si Si Si O Si O O O O Si O O Si Si Si O Si Si O O O O Hf Hf O Hf Hf O O O Hf Hf O O O O O O O O O O Hf O O O Hf Hf Hf O O O O O O Hf O Hf O O O O O O O O O Hf Hf Hf O O O Hf O O O Hf O O Hf Hf Hf O O Hf O O Hf O O Hf O Hf O O O La O O La Al O Al Al O O Al Al O O Al O O", "tags": "10001011111010010011000010101010111011110000100001011100011010100010011012111211221212221212222112122111222112121122222121111112121121222211112211111111111111111111", "positions_angstrom": [[10.07, 10.456, 10.186], [2.773, 7.508, 6.247], [5.548, 6.995, 7.051], [3.584, 1.217, 7.992], [1.082, 2.086, 12.711], [3.217, 6.475, 8.758], [0.039, 4.898, 10.686], [7.321, 2.64, 12.011], [4.256, 0.041, 10.508], [4.504, 10.351, 12.154], [8.347, 2.432, 9.501], [2.497, 7.604, 7.847], [2.058, 2.829, 11.721], [8.548, 8.969, 6.089], [0.393, 4.509, 6.826], [9.908, 8.108, 14.326], [6.854, 7.806, 7.563], [10.115, 5.268, 9.189], [3.883, 1.372, 9.643], [4.621, 8.712, 12.32], [9.142, 8.653, 8.66], [6.147, 5.694, 6.29], [2.276, 0.732, 5.86], [8.913, 0.657, 7.627], [1.369, 4.101, 10.918], [10.33, 0.14, 5.482], [3.832, 6.221, 12.831], [8.212, 4.478, 7.533], [8.663, 10.131, 10.97], [4.796, 1.503, 5.71], [9.285, 4.198, 11.392], [2.027, 4.667, 6.78], [2.791, 6.68, 10.299], [7.507, 1.725, 14.453], [5.156, 2.353, 9.97], [0.05, 9.358, 9.08], [5.526, 3.909, 9.75], [2.613, 2.016, 10.416], [8.596, 8.582, 11.454], [2.046, 8.061, 12.433], [6.69, 4.342, 6.99], [7.545, 0.778, 5.366], [4.416, 7.71, 6.095], [2.776, 3.269, 6.37], [7.303, 1.304, 12.927], [5.593, 3.934, 8.133], [2.401, 5.958, 5.812], [9.656, 5.201, 7.642], [9.346, 6.672, 7.031], [8.586, 0.46, 12.358], [8.824, 0.057, 6.094], [4.334, 4.771, 12.34], [1.581, 7.419, 11.046], [0.936, 8.37, 9.969], [1.202, 10.078, 6.187], [2.55, 5.073, 8.268], [4.798, 6.534, 8.412], [0.284, 6.377, 11.495], [4.556, 4.775, 10.718], [6.364, 1.635, 6.123], [6.973, 4.453, 10.236], [6.475, 1.238, 7.705], [8.022, 3.374, 10.793], [3.366, 1.736, 6.477], [7.773, 1.135, 8.689], [0.888, 9.844, 7.778], [3.558, 7.794, 13.12], [8.456, 7.984, 7.355], [6.737, 3.186, 5.878], [5.548, 4.378, 13.353], [7.502, 0.056, 9.888], [1.851, 8.677, 5.594], [4.67, 3.22, 19.498], [4.573, 2.194, 23.208], [6.644, 7.157, 18.877], [8.017, 3.51, 19.509], [0.854, 8.448, 19.534], [2.822, 1.045, 23.632], [2.389, 2.288, 15.822], [7.711, 6.271, 13.327], [2.82, 10.111, 22.105], [6.325, 10.11, 22.103], [9.974, 4.576, 20.037], [4.572, 3.447, 21.626], [3.488, 8.123, 14.662], [6.325, 8.737, 23.573], [9.823, 8.736, 23.584], [8.083, 8.699, 21.622], [3.344, 0.398, 13.108], [2.82, 6.298, 23.633], [5.946, 0.487, 12.622], [4.573, 0.722, 21.817], [9.82, 4.856, 22.109], [8.072, 5.975, 21.813], [6.323, 1.045, 23.631], [2.506, 9.729, 19.682], [7.952, 8.437, 19.57], [4.572, 7.444, 23.205], [2.828, 5.537, 17.997], [1.064, 8.698, 21.622], [8.075, 3.449, 21.624], [9.777, 9.871, 19.912], [4.453, 4.232, 17.784], [5.45, 9.154, 16.779], [1.071, 0.726, 21.816], [2.819, 4.858, 22.111], [4.571, 5.972, 21.818], [0.929, 2.945, 19.591], [9.557, 2.088, 19.398], [6.324, 3.486, 23.579], [2.868, 2.124, 19.636], [8.074, 0.725, 21.813], [8.155, 9.447, 17.749], [9.551, 7.234, 19.438], [1.071, 3.447, 21.629], [2.818, 8.738, 23.573], [6.322, 6.297, 23.632], [8.074, 2.192, 23.207], [6.322, 4.858, 22.108], [9.544, 8.417, 16.285], [4.573, 8.697, 21.622], [6.535, 9.995, 19.799], [0.358, 9.08, 17.724], [5.952, 7.205, 17.075], [6.289, 4.513, 20.033], [6.514, 2.134, 19.27], [2.422, 4.852, 16.083], [8.074, 7.444, 23.204], [10.143, 6.38, 16.806], [9.818, 3.484, 23.583], [9.724, 0.476, 17.94], [2.81, 0.552, 18.226], [1.069, 7.445, 23.206], [7.895, 4.311, 15.368], [9.819, 6.293, 23.634], [9.822, 10.106, 22.107], [9.822, 1.041, 23.634], [1.07, 5.973, 21.818], [6.442, 0.446, 18.054], [10.18, 2.916, 15.74], [8.019, 1.594, 17.17], [9.196, 7.283, 12.754], [2.822, 3.487, 23.584], [1.071, 2.191, 23.211], [7.826, 7.142, 16.198], [3.242, 3.588, 12.631], [3.824, 7.212, 17.339], [1.424, 0.653, 14.467], [1.017, 1.414, 18.049], [0.977, 4.194, 17.999], [4.27, 3.554, 15.548], [6.721, 5.275, 14.345], [9.897, 10.43, 15.925], [8.615, 5.538, 16.466], [10.221, 5.74, 18.606], [2.995, 4.675, 19.902], [2.702, 10.02, 16.518], [3.748, 8.694, 16.265], [1.197, 3.517, 16.312], [4.648, 1.318, 17.8], [5.636, 5.751, 15.658], [8.479, 2.552, 15.655], [8.538, 4.796, 18.032], [1.385, 6.634, 18.886]]}, "structure_after_r2SCAN": {"cell_angstrom": [10.5, 10.5, 29.0], "elements": "O Si Si O O Si Si O O Si O O Si O O O O O Si O O O O O O O O O Si O O Si O O O Si Si O O O Si O O O Si O O Si O O Si Si Si O Si O O O O Si O O Si Si Si O Si Si O O O O Hf Hf O Hf Hf O O O Hf Hf O O O O O O O O O O Hf O O O Hf Hf Hf O O O O O O Hf O Hf O O O O O O O O O Hf Hf Hf O O O Hf O O O Hf O O Hf Hf Hf O O Hf O O Hf O O Hf O Hf O O O La O O La Al O Al Al O O Al Al O O Al O O", "tags": "10001011111010010011000010101010111011110000100001011100011010100010011012111211221212221212222112122111222112121122222121111112121121222211112211111111111111111111", "positions_angstrom": [[10.015, 10.413, 10.205], [2.773, 7.508, 6.247], [5.548, 6.995, 7.051], [3.584, 1.217, 7.992], [0.882, 1.868, 12.504], [3.217, 6.475, 8.758], [0.01, 4.846, 10.666], [7.426, 2.469, 12.012], [4.184, -0.122, 10.357], [4.404, 10.158, 11.996], [8.353, 2.437, 9.488], [2.497, 7.604, 7.847], [1.913, 2.646, 11.615], [8.548, 8.969, 6.089], [0.393, 4.509, 6.826], [9.683, 7.861, 13.989], [6.854, 7.806, 7.563], [10.115, 5.268, 9.189], [3.862, 1.273, 9.613], [4.611, 8.525, 12.1], [9.142, 8.653, 8.66], [6.147, 5.694, 6.29], [2.276, 0.732, 5.86], [8.913, 0.657, 7.627], [1.258, 3.932, 10.813], [10.33, 0.14, 5.482], [3.787, 6.016, 12.681], [8.212, 4.478, 7.533], [8.583, 9.986, 10.909], [4.796, 1.503, 5.71], [9.184, 4.29, 11.389], [2.027, 4.667, 6.78], [2.764, 6.663, 10.283], [7.235, 1.477, 14.391], [5.156, 2.222, 9.95], [0.05, 9.358, 9.08], [5.459, 3.789, 9.73], [2.565, 1.891, 10.335], [8.476, 8.405, 11.227], [2.057, 7.944, 12.442], [6.69, 4.342, 6.99], [7.545, 0.778, 5.366], [4.416, 7.71, 6.095], [2.776, 3.269, 6.37], [7.18, 1.097, 12.846], [5.593, 3.934, 8.133], [2.401, 5.958, 5.812], [9.656, 5.201, 7.642], [9.346, 6.672, 7.031], [8.443, 0.177, 12.365], [8.824, 0.057, 6.094], [4.177, 4.538, 12.215], [1.546, 7.375, 11.042], [0.927, 8.372, 9.986], [1.202, 10.078, 6.187], [2.55, 5.073, 8.268], [4.798, 6.534, 8.412], [0.286, 6.304, 11.451], [4.362, 4.594, 10.588], [6.364, 1.635, 6.123], [6.855, 4.343, 10.324], [6.475, 1.238, 7.705], [7.991, 3.322, 10.814], [3.366, 1.736, 6.477], [7.773, 1.135, 8.689], [0.888, 9.844, 7.778], [3.611, 7.595, 12.968], [8.456, 7.984, 7.355], [6.737, 3.186, 5.878], [5.415, 4.03, 13.124], [7.462, 0.037, 9.848], [1.851, 8.677, 5.594], [4.538, 2.932, 19.149], [4.416, 1.905, 22.811], [6.503, 6.837, 18.542], [7.869, 3.171, 19.097], [0.722, 8.161, 19.137], [2.665, 0.756, 23.235], [2.249, 1.929, 15.589], [7.368, 6.122, 13.065], [2.663, 9.822, 21.707], [6.168, 9.82, 21.706], [9.826, 4.311, 19.636], [4.415, 3.158, 21.229], [3.752, 7.838, 14.504], [6.168, 8.448, 23.176], [9.666, 8.447, 23.187], [7.926, 8.41, 21.224], [3.218, 0.162, 12.927], [2.663, 6.009, 23.236], [5.807, 0.382, 12.429], [4.416, 0.433, 21.42], [9.663, 4.567, 21.712], [7.915, 5.685, 21.416], [6.166, 0.756, 23.234], [2.353, 9.461, 19.23], [7.797, 8.144, 19.201], [4.415, 7.155, 22.808], [2.657, 5.224, 17.601], [0.907, 8.409, 21.224], [7.918, 3.16, 21.227], [9.621, 9.575, 19.536], [4.297, 3.96, 17.455], [5.302, 8.909, 16.632], [0.914, 0.436, 21.418], [2.662, 4.568, 21.714], [4.414, 5.682, 21.421], [0.822, 2.703, 19.221], [9.455, 1.802, 19.134], [6.167, 3.197, 23.182], [2.75, 1.824, 19.258], [7.918, 0.436, 21.415], [7.991, 9.225, 17.4], [9.392, 6.962, 19.007], [0.914, 3.158, 21.232], [2.661, 8.448, 23.175], [6.165, 6.007, 23.234], [7.918, 1.903, 22.809], [6.165, 4.569, 21.711], [9.334, 8.192, 15.966], [4.416, 8.408, 21.224], [6.363, 9.692, 19.436], [0.185, 8.827, 17.354], [5.766, 6.881, 16.78], [6.159, 4.213, 19.626], [6.307, 1.811, 18.97], [2.313, 4.512, 15.696], [7.917, 7.155, 22.807], [9.974, 6.145, 16.424], [9.661, 3.195, 23.185], [9.58, 0.227, 17.673], [2.664, 0.333, 17.812], [0.912, 7.156, 22.808], [7.859, 4.086, 14.974], [9.662, 6.004, 23.236], [9.666, 9.817, 21.709], [9.665, 0.752, 23.236], [0.913, 5.684, 21.42], [6.284, 0.152, 17.712], [10.086, 2.578, 15.33], [7.916, 1.462, 16.979], [8.929, 7.007, 12.484], [2.665, 3.198, 23.187], [0.914, 1.902, 22.814], [7.626, 6.913, 15.88], [3.052, 3.406, 12.554], [3.662, 6.926, 17.064], [1.174, 0.354, 14.226], [0.858, 1.157, 17.703], [0.799, 3.925, 17.587], [4.196, 3.086, 15.305], [6.559, 4.982, 14.084], [9.687, 10.197, 15.598], [8.448, 5.324, 16.112], [10.07, 5.459, 18.21], [2.751, 4.351, 19.514], [2.491, 9.7, 16.16], [3.638, 8.452, 16.082], [1.072, 3.223, 15.933], [4.519, 1.081, 17.314], [5.534, 5.33, 15.461], [8.367, 2.348, 15.423], [8.403, 4.481, 17.624], [1.226, 6.353, 18.482]]}, "run_times": ["melt and quench of 2 cells with the learned potential PET-MAD, 64 runs (164 atoms): 3,128 to 5,920 s each on 4 vCPUs (AMD EPYC).", "r²SCAN relaxation, 128 runs (164 atoms): 128 to 1,549 s each on 16 vCPUs (AMD EPYC, Intel Xeon).", "HSE06 single point, 4 runs (164 atoms): 584 to 747 s each on 16 vCPUs (Intel Xeon)."]}